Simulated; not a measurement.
{"formula": "KY(SeO4)2", "space_group": "C2/m", "property": "band gap", "method": {"name": "HSE06, without phonons or spin–orbit coupling, but for the values that name the coupling", "program": "dft"}, "notes": ["Coordinates of k are in the reciprocal axes of the conventional cell."], "caution": "The crystal's structure or ground state is in some doubt; see the notes after the results.", "structure": {"cell": {"a": 8.899, "b": 5.733, "c": 8.191, "beta": 93.12}, "sites": [["K", "2a", 0, 0, 0], ["Y", "2c", 0, 0, 0.5], ["Se", "4i", 0.3708, 0, 0.7247], ["O", "4i", 0.2439, 0, 0.5705], ["O", "4i", 0.3024, 0, 0.9029], ["O", "8j", 0.0232, 0.2661, 0.2984]], "relaxed_in": "r²SCAN", "starting_structure": "a calculated one from the Alexandria database"}, "values": {"band_gap_eV": 6.09, "gap_type": "indirect", "valence_top_at": "zone-boundary point k = (1, 0, 0)", "conduction_bottom_at": "Γ", "least_direct_gap_eV": 6.17, "least_direct_gap_at": "Γ", "band_gap_with_spin_orbit_eV": 6.09}, "ground_state": {"method": "r²SCAN", "program": "dft", "energy_above_hull_meV_per_atom": 16, "band_gap_eV": 4.81, "magnetic_order": "none"}, "notes_on_the_results": {"notes": ["Spin–orbit coupling doesn't change the gap in r²SCAN on this structure, and so is taken not to change HSE06's.", "The remaining notes are on the crystal's structure and ground state.", "The crystal lies 16 meV per atom above another structure of this formula, one built by analogy with a form of KNdS₂O₈, in space group P-1."], "on_the_method": {"known_error": "In our tests on 19 crystals other than halides to which it gave over 6 eV, HSE06 missed the measured gap, mostly an edge of absorption, by 0.65 eV on average, and was usually too narrow."}}, "run_times": {"this_property": ["HSE06 single point with band energies (12 atoms, 30 k-points, bands at 6 k-points): 20 s on 16 vCPUs (Intel Xeon Platinum 8259CL).", "r²SCAN+SOC single point with band energies (12 atoms, 48 k-points, with a search for the band edges over many further k-points): 9 s on 16 vCPUs (Intel Xeon).", "Together these used 7.7 vCPU-minutes.", "Of these, the runs added for a study of the band edges with spin–orbit coupling (methods run: r²SCAN+SOC) used 2.4 vCPU-minutes.", "A calculation may also rest on runs that weren't added for it."]}}